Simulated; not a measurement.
{"subject": "Segregation of Pd to the coincidence interface of Ru(0001) with bcc Ta(110)", "series": ["Guests at the coincidence interface of Ru(0001) with bcc Ta(110), in which the guest changes", "Pd at the interfaces of Ru (hcp), in which the other material or the faces that meet changes"], "method": "Plane-wave PAW r²SCAN, at a cutoff of 450 eV, with no spin–orbit coupling, zero-point energy or entropy. The periodic cell has 124 sites and one guest for every 0.76 nm² of the interface, 8.1 Å from its images. Its size is fixed, and its second interface, whose atoms are held, is 15.1 Å away across the Ru. The learned potential PET-MAD proposed forms at the interface from 27 starts. r²SCAN relaxed 7 of those forms, mostly the likeliest to be lowest. The perfect crystal, in a cell of 96 sites, was searched likewise. The starts had the guest both on sites and in holes, and an atom that it replaces goes to the perfect crystal. A guest beside a vacancy wasn't tried, and a large one may lie lower there. Nor was it tried on the sites of the Ta or inside that, where it may lie lower. Relaxations ran to 0.015 eV/Å, looser than the program's default, on 5 k-points with a Gaussian smearing of 0.25 eV. Each energy is a single point on 31 k-points, at a smearing of 0.15 eV, with a search for lower electronic states, extrapolated to no smearing. In those the program solves a few k-points and interpolates to the rest, which isn't its default, and the search's trials take a coarser mesh. The other cells' meshes are about as dense. The other methods are such single points on r²SCAN's lowest structures, scaled to their own volume of Ru: PBEsol (360 eV, lengths × 0.9954) and RPBE (360 eV, lengths × 1.0116). Neighbours are an element's atoms up to 1.25 times as far as its nearest. A segregation energy is a form's energy less that of the guest's lowest form in the perfect crystal, so a negative one means that the interface binds it. Whether the guest would dissolve or precipitate isn't tested.", "known_errors": "In our tests on 6 cases at interfaces, twice the area moved the lowest segregation energy by 0.04 eV on average (8% of the mean size, and at most 0.11 eV), and the change in the work of separation by 0.07 eV on average (8% of the mean size, and at most 0.18 eV). Harder searches on other potentials found a form over 0.05 eV lower, in the bulk or at the interface, in none of 20 random cases, and on the faces in 4 of 20. None of those tests had a compound wire or SiO2. ", "lab_check": "Too few measurements could be compared to pass or fail our segregation energies at interfaces. Against the only one, a loosely measured enthalpy at Al's interface with Al₂O₃, r²SCAN bound the guest too weakly, by 57% of the measured size.", "clean_interface": {"method": "r²SCAN", "surface_cells_of_wire_and_partner": [6, 5], "angle_between_their_shortest_lattice_vectors_deg": 19.5, "wire_strain_percent": 0, "partner_principal_strains_percent": [0.2, -1.8], "wire_thickness_A": 15.1, "partner_thickness_A": 9.4, "wire_atoms_in_a_full_layer": 12, "wire_atoms_added_at_the_interface": 0, "wires_outer_layers": [{"atoms": 12, "spacing_from_the_partners_first_layer_A": 2.3}], "pairs_across_the_interface": {"Ru-Ta": {"shortest_A": 2.49, "within_3.79_A": {"pairs_per_nm2": 57.9, "mean_A": 3.06}}}, "work_of_separation_J_m2": 5.22, "work_of_parting_one_layer_within_the_wire_J_m2": 4.83, "found_by": "learned potentials' searches over translations and the number of the wire's atoms, with the lowest forms relaxed in r²SCAN. The orientation and termination were chosen, and the interface was kept sharp."}, "in_the_perfect_crystal": [{"form": "in place of Ru", "r²SCAN": {"site_without_the_guest": {"neighbours": "12 Ru at a mean 2.67 Å", "Voronoi_volume_A3": 13.5}, "guest_to_neighbours_A": {"Ru": [2.67, 2.67, 2.67, 2.67, 2.67, 2.67, 2.72, 2.72, 2.72, 2.72, 2.72, 2.72]}, "guest_Voronoi_volume_A3": 13.9, "largest_move_of_the_host_A": 0.03, "guest_Bader_charge_e": -0.28}}], "at_the_interface": [{"form": "in place of Ru, 1.1 Å from the plane", "such_places_per_nm2": 2.63, "r²SCAN": {"site_without_the_guest": {"neighbours": "9 Ru at a mean 2.69 Å and 3 Ta at a mean 2.88 Å", "Voronoi_volume_A3": 14.4}, "guest_to_neighbours_A": {"Ru": [2.66, 2.71, 2.71, 2.72, 2.72, 2.74, 2.76, 2.78, 2.8], "Ta": [2.67, 2.81, 3.02]}, "guest_Voronoi_volume_A3": 14.8, "largest_move_of_the_host_A": 0.06, "guest_Bader_charge_e": -0.56, "segregation_energy_eV": -0.5}}, {"form": "in place of Ru, 1.1 Å from the plane (the roomiest site)", "such_places_per_nm2": 2.63, "r²SCAN": {"site_without_the_guest": {"neighbours": "1 Ta at a mean 2.49 Å and 9 Ru at a mean 2.70 Å", "Voronoi_volume_A3": 14.6}, "guest_to_neighbours_A": {"Ta": [2.5], "Ru": [2.67, 2.67, 2.68, 2.7, 2.72, 2.78, 2.78, 2.78, 2.83]}, "guest_Voronoi_volume_A3": 15.1, "largest_move_of_the_host_A": 0.05, "guest_Bader_charge_e": -0.5, "segregation_energy_eV": -0.48}}, {"form": "in place of Ru, 1.1 Å from the plane", "such_places_per_nm2": 2.63, "r²SCAN": {"site_without_the_guest": {"neighbours": "9 Ru at a mean 2.68 Å and 3 Ta at a mean 2.88 Å", "Voronoi_volume_A3": 14.3}, "guest_to_neighbours_A": {"Ru": [2.65, 2.7, 2.7, 2.71, 2.71, 2.74, 2.76, 2.78, 2.81], "Ta": [2.66, 2.81, 3.07]}, "guest_Voronoi_volume_A3": 14.7, "largest_move_of_the_host_A": 0.06, "guest_Bader_charge_e": -0.56, "segregation_energy_eV": -0.46}}, {"form": "in place of Ru, 1.2 Å from the plane", "such_places_per_nm2": 2.63, "r²SCAN": {"site_without_the_guest": {"neighbours": "1 Ta at a mean 2.49 Å and 9 Ru at a mean 2.69 Å", "Voronoi_volume_A3": 14.5}, "guest_to_neighbours_A": {"Ta": [2.5], "Ru": [2.66, 2.69, 2.7, 2.7, 2.71, 2.74, 2.75, 2.76, 2.81]}, "guest_Voronoi_volume_A3": 14.9, "largest_move_of_the_host_A": 0.05, "guest_Bader_charge_e": -0.51, "segregation_energy_eV": -0.45}}, {"form": "in place of Ru, 1.2 Å from the plane", "such_places_per_nm2": 2.63, "r²SCAN": {"site_without_the_guest": {"neighbours": "9 Ru at a mean 2.69 Å and 3 Ta at a mean 2.88 Å", "Voronoi_volume_A3": 14.2}, "guest_to_neighbours_A": {"Ta": [2.58, 2.95, 3.04], "Ru": [2.6, 2.67, 2.69, 2.72, 2.72, 2.75, 2.79, 2.82, 2.82]}, "guest_Voronoi_volume_A3": 14.7, "largest_move_of_the_host_A": 0.09, "guest_Bader_charge_e": -0.57, "segregation_energy_eV": -0.44}}, {"form": "in place of Ru, 1.2 Å from the plane", "such_places_per_nm2": 2.63, "r²SCAN": {"site_without_the_guest": {"neighbours": "3 Ta at a mean 2.90 Å and 9 Ru at a mean 2.69 Å", "Voronoi_volume_A3": 14.2}, "guest_to_neighbours_A": {"Ta": [2.55, 2.99, 3.13], "Ru": [2.59, 2.69, 2.7, 2.7, 2.71, 2.74, 2.75, 2.79, 2.84]}, "guest_Voronoi_volume_A3": 14.7, "largest_move_of_the_host_A": 0.06, "guest_Bader_charge_e": -0.56, "segregation_energy_eV": -0.43}}, {"form": "in place of Ru, 3.3 Å from the plane (the tightest site)", "such_places_per_nm2": 2.63, "r²SCAN": {"site_without_the_guest": {"neighbours": "12 Ru at a mean 2.67 Å", "Voronoi_volume_A3": 13.4}, "guest_to_neighbours_A": {"Ru": [2.65, 2.66, 2.66, 2.67, 2.68, 2.68, 2.7, 2.71, 2.72, 2.73, 2.75, 2.75]}, "guest_Voronoi_volume_A3": 13.9, "largest_move_of_the_host_A": 0.07, "guest_Bader_charge_e": -0.28, "segregation_energy_eV": -0.06}}], "lowest_form": {"segregation_energy_eV": {"r²SCAN": -0.5, "PBEsol": -0.5, "RPBE": -0.47}, "agreement": "The methods agree on the sign. In r²SCAN, PBEsol and RPBE the interface binds the guest. They span 0.03 eV, or 6% of the largest."}, "cohesion": {"method": "The cell is parted between its two materials by 13 Å of vacuum, with a dipole correction, and relaxed. The change in the work of separation is the guest's energy on the faces less that in its lowest form at the interface (Rice and Wang's measure), so a positive one strengthens it and a negative one embrittles it. This is ideal brittle parting, with no plasticity, and it matters only as far as the guest gathers there. r²SCAN relaxed 2 of the potential's forms on the faces. The two materials stay joined at the cell's second interface.", "lab_check": "This sort missed its lab check, of the sign of a guest's effect on adhesion. With the guest in the lowest form that counted on either face, r²SCAN (in some cases r²SCAN+rVV10) had the right sign in 12 of 13 cases where it lowers a measured adhesion, and in 6 of 11 where it raises one (3 of 11 before we found values on oxides' faces unsound, and stopped counting them). With the guest kept on the wire's face those were 9 of 13 and 9 of 11. Most of the measurements are loose, and a bare face can be far more reactive than a real one.", "doubts": ["Some of these results are doubtful; see the notes after them."], "with_the_guest_on_the_face_of_the_wire": {"form": "in place of Ru, 0.2 Å beyond the outermost plane of the face of Ru", "r²SCAN": {"site_without_the_guest": {"neighbours": "9 Ru at a mean 2.66 Å"}, "guest_to_neighbours_A": {"Ru": [2.72, 2.73, 2.73, 2.73, 2.74, 2.75, 2.75, 2.76, 2.76]}, "largest_move_of_the_host_A": 0.05, "guest_Bader_charge_e": -0.31, "change_in_work_function_eV": 0.0, "segregation_energy_eV": -0.89}, "change_in_work_of_separation_eV_per_guest": {"r²SCAN": -0.39, "PBEsol": -0.37, "RPBE": -0.42}}, "with_the_guest_on_the_face_of_the_other_material": {"form": "added, 1.9 Å beyond the outermost plane of the face of Ta", "r²SCAN": {"guest_to_neighbours_A": {"Ta": [2.57, 2.57, 2.93, 2.93]}, "largest_move_of_the_host_A": 0.08, "guest_Bader_charge_e": -0.8, "change_in_work_function_eV": -0.31}}, "notes_on_the_results": {"doubts": ["The clean Ru parts more easily within itself, so this isn't where the joint would break, and its own atoms may also gain by staying on the other face."]}}, "structure": {"about": "The lowest form at the interface, relaxed in r²SCAN, in Å, from the guest outwards. The interface is normal to z.", "cell": [[-4.056, 7.026, 0.0], [-6.76, -7.026, 0.0], [-0.544, -0.341, 24.447]], "atoms": "Pd 0.00 0.00 0.00; Ru -2.66 -0.12 -0.06; Ta 1.46 -0.02 2.23; Ru -1.31 0.74 -2.25; Ru 1.33 -2.36 -0.10; Ru 1.54 2.25 -0.08; Ru -1.29 2.40 -0.09; Ru 1.41 0.72 -2.24; Ru 0.02 -1.60 -2.25; Ru 2.78 -0.11 -0.06; Ru -1.35 -2.45 -0.08; Ta -0.95 -1.42 2.23; Ta -1.58 1.32 2.20; Ta 0.81 2.82 2.22; Ru 0.08 3.05 -2.23; Ru -2.66 -1.62 -2.22; Ru 2.73 -1.62 -2.22; Ta 2.05 -2.89 2.24; Ru 0.05 -0.04 -4.33; Ta -3.98 -0.03 2.20; Ru 0.00 4.58 -0.09; Ta -0.05 0.65 4.57; Ta 3.85 1.32 2.21; Ru -4.00 0.71 -2.22; Ru 2.76 3.08 -2.23; Ru 4.10 0.75 -2.22; Ru -1.27 -3.97 -2.25; Ru 1.40 -3.95 -2.24; Ta -0.54 -4.20 2.23; Ru 0.16 -4.83 -0.09; Ta -3.36 -2.90 2.23; Ru -1.30 2.30 -4.34; Ru -2.65 -0.05 -4.33; Ta 0.50 -2.16 4.60; Ru 1.41 2.29 -4.34; Ru -1.30 -2.40 -4.34; Ru 2.76 -0.05 -4.33; Ru 1.40 -2.39 -4.34; Ta -2.50 -0.73 4.58; Ru -2.60 -4.65 -0.09; Ru 2.65 4.68 -0.09; Ta 2.92 -0.74 4.59; Ta 2.36 2.06 4.59; Ta -0.61 3.47 4.58; Ta -3.05 2.07 4.59; Ru 1.37 5.42 -2.23; Ta 0.40 5.61 2.21; Ta -1.96 -3.56 4.58; Ru 0.05 4.63 -4.33; Ru 4.11 2.29 -4.33; Ru 0.06 -4.74 -4.34; Ru -1.30 0.74 -6.48; Ru 1.41 0.73 -6.47; Ru 0.05 -1.61 -6.48; Ru 2.75 4.64 -4.33; Ta 1.85 4.86 4.59; Ta 1.44 -0.06 6.90; Ta -1.01 -1.46 6.92; Ru 1.36 7.02 -0.08; Ru 0.05 3.08 -6.47; Ru -2.65 -1.61 -6.48; Ru 2.76 -1.61 -6.47; Ta -1.57 1.36 6.92; Ta 0.88 2.74 6.92; Ru -4.00 0.73 -6.47; Ru 2.76 3.08 -6.48; Ru -1.30 -3.95 -6.48; Ru 4.11 0.73 -6.47; Ru 1.41 -3.95 -6.48; Ta 1.95 -2.86 6.92; Ta -3.97 -0.06 6.90; Ta -1.40 -6.38 4.58; Ta 3.84 1.36 6.92; Ta -0.47 -4.29 6.92; Ta -3.46 -2.86 6.92; Ru 1.40 6.98 -4.33; Ru 1.41 5.42 -6.48; Ru 0.05 -0.05 -8.61; Ta 0.34 5.57 6.92; Ru -1.29 2.29 -8.63; Ru -2.65 -0.04 -8.62; Ru 1.41 2.30 -8.62; Ru -1.29 -2.38 -8.62; Ru 2.75 -0.04 -8.62; Ru 1.42 -2.39 -8.62; Ta -0.03 0.65 9.29; Ta 0.39 -2.12 9.28; Ta -2.43 -0.81 9.25; Ta 2.98 -0.81 9.25; Ru 0.06 4.64 -8.62; Ta 2.33 2.06 9.30; Ru 4.12 2.29 -8.62; Ru 0.06 -4.73 -8.62; Ta -0.66 3.39 9.28; Ta -3.07 2.06 9.30; Ru 2.77 4.63 -8.61; Ta -2.01 -3.64 9.28; Ta 1.74 4.90 9.28; Ru 0.09 -1.61 -10.71; Ru -1.31 0.73 -10.74; Ru 1.39 0.75 -10.73; Ru -2.64 -1.59 -10.72; Ru 0.05 3.10 -10.73; Ru 1.41 6.98 -8.62; Ru 2.77 -1.59 -10.72; Ta -1.38 -6.38 9.29; Ru -4.02 0.75 -10.73; Ru 2.77 3.06 -10.72; Ru -1.30 -3.93 -10.73; Ru 4.10 0.73 -10.74; Ru 1.42 -3.96 -10.72; Ru -0.53 -0.43 11.59; Ru 2.12 -0.33 11.55; Ru 0.84 2.01 11.58; Ru -1.79 1.90 11.56; Ru 0.97 -2.79 11.61; Ru -3.29 -0.33 11.55; Ru -1.79 -2.64 11.59; Ru 1.44 5.41 -10.71; Ru 3.62 1.90 11.56; Ru -0.44 4.39 11.59; Ru 2.32 4.23 11.61; Ru 4.88 -0.43 11.59; Ru -0.51 -5.01 11.58"}, "run_times": ["relaxations with the learned potential PET-MAD, which propose the guest's sites, 3 runs (96 to 124 atoms): 105 to 135 s each on 16 vCPUs (AMD EPYC, Intel Xeon).", "r²SCAN relaxation, 13 runs (96 to 124 atoms): 79 to 564 s each on 8 vCPUs (AMD EPYC, Intel Xeon).", "r²SCAN single point, with a search for lower electronic states, in the DFT code, 2 runs (96 atoms): 659 to 1,659 s each on 8 vCPUs (AMD EPYC, Intel Xeon).", "PBEsol stresses of the perfect crystal, for its lattice, in the DFT code (2 atoms): 13 s on 16 vCPUs (AMD EPYC).", "PBEsol single point, with a search for lower electronic states, in the DFT code, 2 runs (96 atoms): 295 to 1,427 s each on 8 vCPUs (AMD EPYC, Intel Xeon).", "RPBE stresses of the perfect crystal, for its lattice, in the DFT code (2 atoms): 13 s on 16 vCPUs (AMD EPYC).", "RPBE single point, with a search for lower electronic states, in the DFT code, 2 runs (96 atoms): 255 to 432 s each on 8 vCPUs (AMD EPYC).", "r²SCAN single point, with a search for lower electronic states, in the DFT code, 10 runs (124 to 125 atoms): 915 to 3,795 s each on 16 vCPUs (AMD EPYC, Intel Xeon).", "PBEsol single point, with a search for lower electronic states, in the DFT code, 5 runs (124 to 125 atoms): 380 to 1,549 s each on 16 vCPUs (AMD EPYC, Intel Xeon, Intel Xeon 6975P-C).", "RPBE single point, with a search for lower electronic states, in the DFT code, 3 runs (124 atoms): 409 to 787 s each on 16 vCPUs (AMD EPYC, Intel Xeon).", "r²SCAN relaxation, in which at least one calculation stopped for want of memory, 4 runs: 654 to 922 s each on 8 vCPUs (AMD EPYC, Intel Xeon).", "r²SCAN relaxation (124 atoms): 16 s on one H200.", "r²SCAN relaxation, 3 runs (124 to 125 atoms): 465 to 583 s each on 16 vCPUs (AMD EPYC, Intel Xeon).", "r²SCAN single point, with a search for lower electronic states, in the DFT code (124 atoms): 65 s on one H200.", "RPBE single point, with a search for lower electronic states, in the DFT code, 2 runs (124 to 125 atoms): 33 to 34 s each on one H100."]}